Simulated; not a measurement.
{"material": "amorphous Er₂Ti₂O₇ on 4H-SiC", "family": "amorphous insulators on GaN and silicon carbide", "design": {"channel": "4H-SiC", "host": "Ti", "guest": "Er", "share": 0.5, "nitrogen": 0}, "what": "band alignment of amorphous Er₂Ti₂O₇ on 4H-SiC(0001)", "method": "The line-up is the mean of 10 stacks in r²SCAN, and the insulator's edges are the median of 6 vibrating cells in dielectric-dependent PBE0. All were quenched with the learned potential PET-MAD. The channel's edges are HSE06's, with spin–orbit coupling. The code is our DFT code, but for the channel's lattice and spin–orbit shift and the permittivity, which are VASP's. The interfaces are abrupt, with no interlayer. A stack has a gap if r²SCAN gives it over 0.3 eV at its one k-point. The others are averaged in, and the barriers are unsound if they are the majority. The optical permittivity is from r²SCAN in VASP.", "check_against_measurements": {"summary": "Barriers for holes were compared with 18 photoemission values from three groups, mostly of simple oxides on GaN. A change of insulator within one group's values was 0.63 eV off, against 1.03 eV for predicting no change, but among the metal oxides alone it was hardly better than predicting no change. Barriers for electrons failed the same check (1.6 eV off, no better than no change), and oxynitrides, the interface's own dipole and the other properties are unchecked.", "properties": {"barrier for holes": {"bar": "missed, with an error in a change of 0.63 eV, where 0.5 was allowed and predicting no change gives 1.03", "least_change_taken_as_resolved": "0.65 eV"}}, "failed": {"barrier for electrons": "an error in a change of 1.63 eV, against a bar of 0.50 and 1.60 for predicting no change"}}, "known_limit": "Against 12 measured cases on GaN and SiC, ten of this method's conduction edges were within about 0.8 eV, as often high as low. MgO's was about 3 eV too low, and that of an oxide of Al and Ti 1.5 eV too high. So a change in the barrier for electrons between insulators was no better than predicting none. Where our DFT code holds a lanthanide's 4f shell in the core, it uses pslibrary's PAW files with an added f projector. That projector was set by agreement with VASP, so a repeat in VASP isn't wholly independent.", "caveats": ["The learned potential treated Er as Y. DFT has Er with its 4f shell in the core, so the edges leave out any 4f levels.", "By our own rule, a cell is partly crystallised if its cations' strongest Bragg peak is over half a perfect crystal's. Glassy ones have 0.15 to 0.4 of it, and some lie between.", "The hybrid's gaps of these glasses can miss those of real films by about 2 eV either way. Silica's is 9.9 eV against a measured 8.9 (Afanas'ev and Stesmans, 2000), and MgO's barriers on GaN are 2.3 eV for holes and 0.1 for electrons, against a measured 1.2 and 2.8 (Supardan and colleagues, 2019)."], "percent_of_stacks_with_a_gap": 100.0, "channel_gap_ev": 3.137, "values": {"electron_barrier_ev": -0.003, "hole_barrier_ev": 2.23, "insulator_gap_ev": 5.364, "density_g_cm3": 6.251, "optical_permittivity": 4.247}, "standard_errors_of_sampling": {"electron_barrier_ev": 0.12, "hole_barrier_ev": 0.073, "insulator_gap_ev": 0.146, "density_g_cm3": 0.076, "optical_permittivity": 0.076}, "partly_crystallised_but_counted_with_the_rest": {"stacks": "0 of 10", "cells_of_the_glass": "0 of 6"}, "definitions": "The barrier for holes is the channel's valence edge less the insulator's, and that for electrons is the insulator's conduction edge less the channel's. By our own rule, the glass's valence edge passes over one filled level for every 20 anions, which in oxides usually puts it 0.2 to 0.7 eV under the highest, and with nitrogen can put it further. Its conduction edge passes over up to as many empty levels that are spread over fewer than ten atoms.", "run_times": ["r²SCAN and HSE06 on the channel's crystal in our DFT code (8 atoms): 8 s on 16 vCPUs (Intel Xeon).", "melt, quench and vibrations of the glass with PET-MAD, 6 runs (99 atoms): 1,523 to 1,860 s each on 4 vCPUs (AMD EPYC).", "r²SCAN relaxation of the glass in our DFT code, 6 runs (99 atoms): 269 to 565 s each on 16 vCPUs (Intel Xeon).", "levels of the glass in our DFT code, once with HSE06 and twice with dielectric-dependent PBE0, 6 runs (99 atoms): 310 to 851 s each on 16 vCPUs (Intel Xeon).", "melt and quench of the insulator on the channel with PET-MAD, 10 runs (279 atoms): 729 to 2,580 s each on 16 vCPUs (AMD EPYC, Intel Xeon).", "r²SCAN relaxation of the stack in our DFT code, 10 runs (375 atoms): 301 to 792 s each on 16 vCPUs (Intel Xeon)."]}